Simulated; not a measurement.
{"formula": "BaRh4Se8", "space_group": "C2/m", "property": "electric field gradients and quadrupole couplings", "method": {"name": "r²SCAN", "program": "dft", "known_error": "In our tests on 74 crystals, 83 quadrupole couplings of various elements lay typically 10% from the measured ones, and within 25% four times in five, though small ones can be far off."}, "notes": ["The gradients are for atoms at rest. Vzz is the tensor's principal value of largest size. A coupling is the size of eQVzz/h, for the isotope's tabulated quadrupole moment Q (Stone, IAEA, INDC(NDS)-0833, 2021). A site's number counts its element's sites in the structure's order."], "caution": "Some of these results are doubtful; see the notes after them.", "values": {"sites": {"Ba": {"Vzz_1e21_V_per_m2": -17.4, "asymmetry": 0.78, "Vzz_axis": "at 16° to its shortest bond (to Se)", "isotope": "137Ba", "quadrupole_coupling_size_MHz": 99.0, "highest_NQR_line_MHz": 54.3}, "Rh1": {"Vzz_1e21_V_per_m2": -2.15, "asymmetry": 0.5}, "Rh2": {"Vzz_1e21_V_per_m2": -2.63, "asymmetry": 0.79}, "Se1": {"Vzz_1e21_V_per_m2": -22.2, "asymmetry": 0.37}, "Se2": {"Vzz_1e21_V_per_m2": 6.46, "asymmetry": 0.9}, "Se3": {"Vzz_1e21_V_per_m2": -7.34, "asymmetry": 0.22}, "Se4": {"Vzz_1e21_V_per_m2": 26.0, "asymmetry": 0.1}}}, "structure": {"cell": {"a": 16.044, "b": 3.797, "c": 11.581, "beta": 128.58}, "sites": [["Ba", "2a", 0, 0, 0], ["Rh", "4i", 0.1329, 0, 0.4637], ["Rh", "4i", 0.3342, 0, 0.1779], ["Se", "4i", 0.0477, 0, 0.7647], ["Se", "4i", 0.2979, 0, 0.9316], ["Se", "4i", 0.3347, 0, 0.6532], ["Se", "4i", 0.3957, 0, 0.4296]], "relaxed_in": "r²SCAN", "starting_structure": "a guess, made by putting other elements into another crystal's structure, and relaxing or resizing it with learned potentials"}, "ground_state": {"method": "r²SCAN", "program": "dft", "energy_above_hull_meV_per_atom": 0, "magnetic_order": "none"}, "notes_on_the_results": {"notes": ["Where the asymmetry is near 1, Vzz's sign and axis say little.", "The remaining notes are on the crystal's structure and ground state.", "At its size, the gap in r²SCAN is typically 20 to 40% too narrow, by our tests, and can be under half the real one."]}, "run_times": {"this_property": ["r²SCAN single point with electric field gradients (13 atoms, 160 k-points): 23 s on 4 vCPUs (AMD EPYC)."]}}